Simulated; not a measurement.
{"formula": "NaLa2GaS5", "space_group": "Cmc2_1", "property": "electric field gradients and quadrupole couplings", "method": {"name": "r²SCAN", "program": "dft", "known_error": "In our tests on 74 crystals, 83 quadrupole couplings of various elements lay typically 10% from the measured ones, and within 25% four times in five, though small ones can be far off."}, "notes": ["The gradients are for atoms at rest. Vzz is the tensor's principal value of largest size. A coupling is the size of eQVzz/h, for the isotope's tabulated quadrupole moment Q (Stone, IAEA, INDC(NDS)-0833, 2021). A site's number counts its element's sites in the structure's order.", "The remaining notes are on the crystal's structure and ground state.", "The gap in r²SCAN is typically 20 to 30% too narrow, by our tests."], "caution": "Some of these results are doubtful; see the notes after them.", "values": {"sites": {"Na": {"Vzz_1e21_V_per_m2": 0.03, "asymmetry": 0.65, "isotope": "23Na", "quadrupole_coupling_size_MHz": 0.076, "highest_NQR_line_MHz": 0.041}, "La1": {"Vzz_1e21_V_per_m2": 3.66, "asymmetry": 0.37, "isotope": "139La", "quadrupole_coupling_size_MHz": 18.2, "highest_NQR_line_MHz": 3.85}, "La2": {"Vzz_1e21_V_per_m2": 11.8, "asymmetry": 0.93, "isotope": "139La", "quadrupole_coupling_size_MHz": 58.7, "highest_NQR_line_MHz": 11.4}, "Ga": {"Vzz_1e21_V_per_m2": -0.69, "asymmetry": 0.32, "Vzz_axis": "towards a neighbouring S", "isotope": "69Ga", "quadrupole_coupling_size_MHz": 2.83, "highest_NQR_line_MHz": 1.44}, "S1": {"Vzz_1e21_V_per_m2": 11.5, "asymmetry": 0.9, "isotope": "33S", "quadrupole_coupling_size_MHz": 19.3, "highest_NQR_line_MHz": 10.8}, "S2": {"Vzz_1e21_V_per_m2": 1.53, "asymmetry": 0.36, "isotope": "33S", "quadrupole_coupling_size_MHz": 2.58, "highest_NQR_line_MHz": 1.32}, "S3": {"Vzz_1e21_V_per_m2": 8.69, "asymmetry": 0.06, "isotope": "33S", "quadrupole_coupling_size_MHz": 14.6, "highest_NQR_line_MHz": 7.3}, "S4": {"Vzz_1e21_V_per_m2": -3.15, "asymmetry": 0.27, "isotope": "33S", "quadrupole_coupling_size_MHz": 5.29, "highest_NQR_line_MHz": 2.68}, "S5": {"Vzz_1e21_V_per_m2": 6.2, "asymmetry": 0.03, "isotope": "33S", "quadrupole_coupling_size_MHz": 10.4, "highest_NQR_line_MHz": 5.2}}}, "structure": {"cell": {"a": 3.956, "b": 17.425, "c": 11.784}, "sites": [["Na", "4a", 0, 0.2056, 0], ["La", "4a", 0, 0.1197, 0.3342], ["La", "4a", 0, 0.1343, 0.7048], ["Ga", "4a", 0, 0.4413, 0.5749], ["S", "4a", 0, 0.04, 0.971], ["S", "4a", 0, 0.2906, 0.3339], ["S", "4a", 0, 0.3239, 0.6625], ["S", "4a", 0, 0.3602, 0.0133], ["S", "4a", 0, 0.4949, 0.2434]], "relaxed_in": "r²SCAN", "starting_structure": "a calculated one from the Alexandria database"}, "ground_state": {"method": "r²SCAN", "program": "dft", "energy_above_hull_meV_per_atom": 27, "magnetic_order": "none"}, "notes_on_the_results": {"notes": ["By Löwdin's projections, Ga's p orbital along the axis of Vzz holds 0.57 electrons, and the two across it 0.58 each on average. These counts move charge from anions to cations, so they compare only between sites with like neighbours, and to about 0.03 electron. In our tests an imbalance of under 0.2 electron followed the gradient poorly.", "Where the asymmetry is near 1, Vzz's sign and axis say little."]}, "run_times": {"this_property": ["r²SCAN single point with electric field gradients (18 atoms, 120 k-points): 72 s on 4 vCPUs (Intel Xeon).", "r²SCAN single point (18 atoms, 120 k-points): 43 s on 4 vCPUs (Intel Xeon).", "Together these used 7.7 vCPU-minutes."]}}